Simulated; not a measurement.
{"formula": "NaTlBr2", "space_group": "R-3m", "property": "refractive index and optical absorption", "method": {"name": "r²SCAN+rVV10 by independent particles, moved to HSE06's gap, without excitons, local fields, phonons or spin–orbit coupling", "program": "dft", "known_error": "In our tests on 54 crystals with direct gaps over 1.2 eV, it missed the refractive index measured below the gap by 3% on average, while Abbe numbers were about a quarter too high, and absorption near the edge was often only half the measured."}, "notes": ["If p, d or f levels of Tl form a band edge, spin–orbit coupling mixes them, which can shrink the spread between polarisations.", "The onsets share the error of HSE06's gap. In our tests on ten halides of Tl or Pb, HSE06 without spin–orbit coupling missed the measured gap by 0.3 eV on average, either way.", "In our tests on five halides of Tl or Pb, HSE06's gap with the coupling was 0.4 to 1.0 eV narrower than the measured one.", "Coordinates of k are in the reciprocal axes of the conventional cell.", "The remaining notes are on the crystal's structure and ground state.", "Without spin–orbit coupling, the gap in r²SCAN+rVV10 of a halide of Tl or Pb is typically about 10% too narrow.", "With spin–orbit coupling a gap in r²SCAN+rVV10 is usually too narrow, so it needn't be nearer the real one than the gap without."], "caution": "Some of these results are doubtful; see the notes after them.", "values": {"refractive_index_at_long_wavelengths": 1.98, "electronic_permittivity": 3.93, "refractive_index_at_589_nm": 2.06, "refractive_index_at_589_nm_by_polarisation": {"across c": 2.03, "along c": 2.11}, "birefringence_at_long_wavelengths": 0.073, "birefringence_at_589_nm": 0.087, "abbe_number": 19, "onset_of_direct_absorption_at_1_per_μm_eV": 3.97, "onset_above_band_gap_eV": 0.44, "onset_of_direct_absorption_at_10_per_μm_eV": 4.53, "direct_absorption_at_589_nm_per_μm": 0, "efficiency_of_an_ideal_solar_cell_0.5_μm_thick_by_direct_absorption_percent": 0.1}, "structure": {"cell": {"a": 4.321, "c": 22.625}, "sites": [["Na", "3a", 0, 0, 0], ["Tl", "3b", 0, 0, 0.5], ["Br", "6c", 0, 0, 0.2616]], "relaxed_in": "r²SCAN+rVV10", "starting_structure": "a calculated one from the Alexandria database"}, "ground_state": {"method": "r²SCAN+rVV10", "program": "dft", "energy_above_hull_meV_per_atom": 28, "magnetic_order": "none"}, "notes_on_the_results": {"notes": ["Every transition is moved up by 0.41 eV, which makes the least direct gap 3.85 eV, as in HSE06. The band gap in HSE06 is 3.53 eV, and without phonons nothing is absorbed between the two.", "The transition across r²SCAN+rVV10's least direct gap, at the zone-boundary point k = (0, 0, 1.5), is allowed: its Kane energy 2|p|²/m is 2.60 eV, as a mean over polarisations (0.00 across c and 7.8 along c).", "Some polarisation reaches 1 per μm at 3.87 eV, and at 4.44 eV all of them do, a spread of 0.57 eV. By axis, it is first reached at 4.44 eV across c and 3.87 eV along c.", "Up to 11 eV, the mean ε₂, smoothed by 0.1 eV, has peaks of 6.4 at 6.0 eV, 7.1 at 6.9 eV, 4.6 at 8.8 eV and 3.6 at 10.6 eV.", "Spin–orbit coupling, which is left out, narrows the least direct gap by 0.19 eV, and may move the onsets by as much."]}, "run_times": {"this_property": ["HSE06 single point with band energies (4 atoms, 49 k-points, bands at 3 k-points): 8 s on 16 vCPUs (Intel Xeon).", "r²SCAN+rVV10 single point with independent-particle optics (4 atoms, 196 k-points, 41 bands, k·p interpolation between the k-points): 22 s on 4 vCPUs (Intel Xeon).", "r²SCAN+rVV10 single point with independent-particle optics (4 atoms, 196 k-points, 1 k-point for the optics, 10 empty bands): 14 s on 4 vCPUs (Intel Xeon).", "Together these used 4.5 vCPU-minutes."]}}